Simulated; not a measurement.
{"formula": "Hf2Nb2Rh", "space_group": "I4/mmm", "property": "relaxed structure and formation energy", "method": {"name": "r²SCAN", "program": "dft", "known_error": "On alloys and other crystals with few anions or none in our tests, it missed measured formation enthalpies by 0.05 eV per atom and volumes by 1.5% on average. Its competing phases and elements may have used any of our builds. Put on one zero, their energies agreed within 0.13 meV per atom in nine of ten, but about one magnetic run in fifty ended in another state."}, "notes": ["A learned potential took the relaxation's first steps, and DFT finished it. No distortion of lower symmetry was looked for, except any that an order of spins or orbitals brings, so the crystal may be unstable against one.", "The values with spin–orbit coupling rest on a further run, with no atom moved. All the others leave it out.", "The hull is built from a list of measured and predicted phases of these elements, in the same method. Most of those were relaxed by a learned potential and then loosely by DFT, which in a few left the potential's cell as it was.", "In our tests the cohesive energies of 22 transition metals missed by 0.4 eV per atom on average, and a compound carries its elements' errors in proportion.", "The states at the Fermi level are averaged over about 0.1 eV.", "The formation energy is relative to hcp Hf, bcc Nb and fcc Rh.", "Our list of phases has no other structure of this formula, so none was compared."], "values": {"formation_energy_eV_per_atom": -0.403, "energy_above_hull_meV_per_atom": 0, "cohesive_energy_eV_per_atom": 6.61, "band_gap_eV": 0.0, "states_at_fermi_level_per_eV_per_atom": 0.94, "unenhanced_sommerfeld_coefficient_mJ_per_K2_per_mol_of_atoms": 2.22, "density_g_per_cm3": 11.73, "volume_Å3_per_atom": 18.28, "magnetic_order": "none", "formation_energy_with_spin_orbit_eV_per_atom": -0.408, "band_gap_with_spin_orbit_eV": 0.0, "states_at_fermi_level_with_spin_orbit_per_eV_per_atom": 0.95, "dimensions_of_bonding": 3, "is_polar": false, "nearest_neighbours_Å": {"Nb–Nb": 2.78, "Hf–Rh": 2.84}, "neighbours": {"Hf": "4 Rh at 2.84 Å, 5 Nb (4 at 2.96 and 1 at 3.31 Å) and 5 Hf (1 at 3.22 and 4 at 3.31 Å)", "Nb": "8 Nb (4 at 2.78 and 4 at 3.31 Å) and 5 Hf (4 at 2.96 and 1 at 3.31 Å)", "Rh": "8 Hf at 2.84 Å and 4 Rh at 3.31 Å"}, "shortest_distances_of_other_pairs_Å": {"Nb–Rh": 3.41}, "lowest_mixture_of_other_formulas": [{"formula": "Hf2Rh", "space_group": "I4/mmm", "share_of_atoms": 0.6, "formation_energy_eV_per_atom": -0.641, "structure_is_by_analogy": true}, {"formula": "Nb", "share_of_atoms": 0.4}], "energy_above_that_mixture_meV_per_atom": -18}, "structure": {"cell": {"a": 3.312, "c": 16.665}, "sites": [["Hf", "4e", 0, 0, 0.4033], ["Nb", "4e", 0, 0, 0.2049], ["Rh", "2a", 0, 0, 0]], "relaxed_in": "r²SCAN", "before_relaxation": {"source": "a calculated one from the Alexandria database", "space_group": "I4/mmm", "cell": {"a": 3.33, "c": 16.708}, "sites": [["Hf", "4e", 0, 0, 0.4034], ["Nb", "4e", 0, 0, 0.2042], ["Rh", "2a", 0, 0, 0]]}}, "notes_on_the_results": {"notes": ["The relaxed crystal is itself among the listed phases, one from Alexandria.", "No lower state came from starting with parallel or opposed spins."]}, "run_times": {"relaxation_and_ground_state": ["The learned potential PET-MAD, first guess at the structure, which DFT may not use (5 atoms): 11 s on 4 vCPUs (Intel Xeon).", "r²SCAN single point, 16 runs: from 8 s (5 atoms, 512 k-points, light settings) to 39 s (10 atoms, 256 k-points, spin-polarised, light settings) on 4 vCPUs (AMD EPYC), summing to 4.3 min.", "r²SCAN single point (10 atoms, 288 k-points, spin-polarised, light settings): 16 s on 16 vCPUs (AMD EPYC).", "r²SCAN relaxation (5 atoms, 512 k-points, 5 steps): 16 s on 4 vCPUs (AMD EPYC).", "r²SCAN single point with band energies (5 atoms, 576 k-points, bands at 218 k-points): 15 s on 4 vCPUs (AMD EPYC).", "r²SCAN single point with density of states (5 atoms, 243 k-points, 1,944-point k-mesh for the density of states): 14 s on 4 vCPUs (AMD EPYC).", "r²SCAN+SOC single point with density of states (5 atoms, 243 k-points, 1,944-point k-mesh for the density of states): 14 s on 16 vCPUs (AMD EPYC).", "Together these used 29 vCPU-minutes."]}}